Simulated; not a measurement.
{"formula": "LaAuZn", "space_group": "P-6m2", "property": "plasma frequency and Fermi velocity", "method": {"name": "r²SCAN", "program": "The DFT code and BoltzTraP2 26.3.1", "known_error": "In our tests on 28 metals, its plasma frequencies missed the measured ones by 13% in the median and were mostly too high, most of all in the magnets Fe and FeSn, at 1.7 and 2.6 times the measured."}, "notes": ["BoltzTraP2 interpolated the bands from 216 irreducible k-points. The sums over the Fermi surface are at 300 K, without spin–orbit coupling. The plasma frequency is Drude's, unscreened. All electrons are taken to have one mean free path λ, which isn't calculated. Correlations that make electrons heavier are left out."], "caution": "The crystal's structure or ground state is in some doubt; see the notes after the results.", "values": {"plasma_frequency_eV": 4.65, "rms_fermi_velocity_1e5_m_per_s": 4.88, "resistivity_times_mean_free_path_1e-16_ohm_m2": 13.0, "lowest_plasma_frequency_eV": 3.94, "highest_plasma_frequency_eV": 4.97, "resistivity_times_mean_free_path_along_best_axis_1e-16_ohm_m2": 12.0, "resistivity_times_mean_free_path_along_worst_axis_1e-16_ohm_m2": 15.3}, "structure": {"cell": {"a": 4.613, "c": 3.803}, "sites": [["La", "1a", 0, 0, 0], ["Au", "1d", "1/3", "2/3", 0.5], ["Zn", "1f", "2/3", "1/3", 0.5]], "relaxed_in": "r²SCAN", "starting_structure": "a calculated one from the Alexandria database"}, "ground_state": {"method": "r²SCAN", "program": "dft", "energy_above_hull_meV_per_atom": 9, "magnetic_order": "none"}, "notes_on_the_results": {"notes": ["The plasma frequency is 4.97 eV in the ab plane and 3.94 along c, with a root mean square of 4.65. On their own k-mesh, these sums have 0.81 states per eV and atom at the Fermi level.", "The resistivity times λ is 12.0 × 10⁻¹⁶ Ω m² in the ab plane and 15.3 along c, with a harmonic mean of 13.0.", "The remaining notes are on the crystal's structure and ground state.", "The crystal lies 9 meV per atom above another structure of this formula, one built by analogy with a form of CeAuZn, in space group Pnma."]}, "run_times": {"this_property": ["r²SCAN single point with band energies, 3 runs (3 atoms, 810 k-points): from 10 s (bands at 98 k-points) to 14 s (bands at 320 k-points) on 4 vCPUs (AMD EPYC), summing to 36 s.", "BoltzTraP2, band interpolation and Boltzmann transport, 2 runs (3 atoms, 4 bands): 7 s (98 irreducible k-points) and 8 s (216 irreducible k-points) on 4 vCPUs (AMD EPYC).", "Together these used 3.4 vCPU-minutes."]}}